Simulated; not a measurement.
{"formula": "Nd2ThPN5", "space_group": "I4/mcm", "property": "refractive index and optical absorption", "method": {"name": "r²SCAN by independent particles, moved to HSE06's gap, without excitons, local fields, phonons or spin–orbit coupling", "program": "our DFT code", "known_error": "We have no test with 4f electrons held in the core, and in our tests on 54 other crystals with direct gaps over 1.2 eV, it missed the refractive index measured below the gap by 3% on average."}, "notes": ["The 4f electrons of Nd are held in the core, so every transition from or to them is missing, and the real crystal can absorb light below these onsets.", "The onsets share the error of HSE06's gap. In our tests on six semiconductors with 4f electrons in the core, HSE06's gap was narrower than the measured one, mostly an edge of absorption, by 0.35 eV on average and by up to 0.6.", "Coordinates of k are in the reciprocal axes of the conventional cell.", "The remaining notes are on the crystal's structure and ground state.", "Nd is calculated as trivalent, with its 4f electrons held in the core, so their moment and levels are left out. Its PAW file is pslibrary's, regenerated with an added f projector that was set by agreement with VASP.", "The gap in r²SCAN is typically 20 to 30% too narrow, by our tests.", "The ground state's values with spin–orbit coupling are our DFT code's without it, plus the changes that VASP finds in r²SCAN, since our DFT code can't add it with our PAW files that hold 4f electrons in the core."], "structure": {"cell": {"a": 6.686, "c": 10.829}, "sites": [["Nd", "8h", 0.1748, 0.6748, 0], ["Th", "4a", 0, 0, 0.25], ["P", "4b", 0, 0.5, 0.25], ["N", "4c", 0, 0, 0], ["N", "16l", 0.1376, 0.6376, 0.3429]], "relaxed_in": "r²SCAN", "starting_structure": "a calculated one from the Alexandria database"}, "values": {"refractive_index_at_long_wavelengths": 2.69, "electronic_permittivity": 7.22, "refractive_index_at_589_nm": 2.87, "refractive_index_at_589_nm_by_polarisation": {"across c": 2.86, "along c": 2.88}, "birefringence_at_long_wavelengths": 0.002, "birefringence_at_589_nm": 0.02, "abbe_number": null, "onset_of_direct_absorption_at_1_per_μm_eV": 2.35, "onset_above_band_gap_eV": 0.21, "onset_of_direct_absorption_at_10_per_μm_eV": 3.27, "direct_absorption_at_589_nm_per_μm": 0, "efficiency_of_an_ideal_solar_cell_0.5_μm_thick_by_direct_absorption_percent": 12.1}, "ground_state": {"method": "r²SCAN", "program": "our DFT code", "energy_above_hull_meV_per_atom": 11, "magnetic_order_without_4f_moments": "none"}, "notes_on_the_results": {"notes": ["Every transition is moved up by 0.62 eV, which makes the least direct gap 2.21 eV, as in HSE06. The band gap in HSE06 is 2.14 eV, and without phonons nothing is absorbed between the two.", "The transition across r²SCAN's least direct gap, at the zone-boundary point k = (0.5, 0.5, 0), is forbidden or nearly so: its Kane energy 2|p|²/m is under 0.01 eV. The first transition at that point whose mean Kane energy is 1 eV or more lies 1.05 eV higher.", "Some polarisation reaches 1 per μm at 2.34 eV, and at 2.52 eV all of them do, a spread of 0.18 eV. By axis, it is first reached at 2.34 eV across c and 2.52 eV along c. In between, the strongest absorption falls back to 1.5 per μm, at 2.51 eV.", "Up to 9 eV, the mean ε₂, smoothed by 0.1 eV, has peaks of 6.7 at 4.6 eV, 7.6 at 6.3 eV, 8.5 at 7.6 eV and 8.5 at 8.4 eV.", "The mean index rises by 0.1509 from 656 to 486 nm, for an Abbe number of 12.4, which doesn't count, since the crystal absorbs at or near those wavelengths.", "Sunlight (AM1.5G) offers 11.7 mA/cm² above the band gap of 2.14 eV, of which a film 500 nm thick on a mirror, with no reflection at its front, absorbs 7.2 by direct transitions. With only the radiative loss of a perfect absorber with that gap, a film's efficiency would be 12.1%."]}, "run_times": {"this_property": ["Our DFT code, HSE06 single point with band energies (18 atoms, 75 k-points, bands at 3 k-points): 80 s on 16 vCPUs (AMD EPYC).", "Our DFT code, r²SCAN single point with independent-particle optics (18 atoms, 75 k-points, 161 bands, k·p interpolation between the k-points): 40 s on 4 vCPUs (AMD EPYC).", "Our DFT code, r²SCAN single point with independent-particle optics (18 atoms, 75 k-points, 1 k-point for the optics, 70 empty bands): 9 s on 4 vCPUs (AMD EPYC).", "Together these used 25 vCPU-minutes."]}}